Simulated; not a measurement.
{"formula": "BaNb2O6", "space_group": "Pbam", "property": "point defect", "of": {"defect": "Ti on Nb's site"}, "method": {"name": "r²SCAN supercell at one k-point, searched from several starting structures in PBEsol, relaxed in VASP, given its energies by single points in our DFT code, corrected for its size, and set against HSE06's band edges", "program": "VASP 6.6.1 for the supercells' structures, with our DFT code for their energies, our DFT code for the band edges and the permittivity, and pydefect 0.10.1 for the correction", "known_error": "Twenty-four acceptors' levels were 0.26 eV from measured ones on average, and mostly too deep; formation energies were 0.5 eV off for Schottky and Frenkel pairs, nearly all in halides, and a like calculation of neutral oxygen vacancies was 0.8 eV off. All those tests but the oxygen vacancies' had VASP's energies for the supercells, and not our DFT code's. The cells weren't relaxed again in our DFT code, which would usually change the energies only slightly."}, "notes": ["Charges from +3 to −1 were calculated, in a supercell of 72 atoms whose images lie 9.9 Å apart. There, at one mean-value k-point, away from Γ, VASP relaxed 14 defect structures with PBEsol, and then, with r²SCAN, the best at each charge that the defect held. A relaxation stops, often at its first step in the second functional, once it is predicted to gain under 4 meV more in the first or 8 meV in the second, and that gain is counted. One that runs out of steps may have up to 50 meV left. The size correction (after Kumagai and Oba) uses a static permittivity of 17 to over 200 by axis.", "Where Ti has a partly filled d or f shell, its levels are less sure, since r²SCAN misplaces such a shell.", "The remaining notes are on the crystal's structure and ground state.", "A measured crystal that otherwise matches it is reported with a distortion to a lower symmetry, which the calculated one lacks.", "In a wide-gap oxide of Ti, V, Nb, Ta, Mo or W, the gap in r²SCAN is typically 0 to 15% below the measured edge of absorption, by our tests."], "caution": "Some of these results are doubtful; see the notes after them.", "structure": {"cell": {"a": 6.13, "b": 10.47, "c": 3.897}, "sites": [["Ba", "2a", 0, 0, 0], ["Nb", "4h", 0.0447, 0.3483, 0.5], ["O", "4g", 0.0925, 0.3483, 0], ["O", "4h", 0.1136, 0.8048, 0.5], ["O", "4h", 0.1955, 0.5397, 0.5]], "relaxed_in": "r²SCAN", "starting_structure": "a measured one from the Crystallography Open Database"}, "values": {"host_band_gap_eV": 4.08, "stable_charges": null, "transition_levels": [{"charges": "+2/+1", "above_valence_band_eV": null, "below_conduction_band_eV": null}, {"charges": "+1/-1", "above_valence_band_eV": null, "below_conduction_band_eV": null}], "formation_energy_with_fermi_level_at_valence_band_top_eV": {"+2": null, "+1": null, "0": 1.68, "-1": 2.48}, "formation_energy_with_fermi_level_in_mid_gap_eV": 0.44, "growth_for_these_energies": {"favours_the_defect": "most", "chemical_potentials_from_elements_at_0_K_eV": {"Ti": -7.91, "Nb": -7.82}, "in_equilibrium_with": ["O₂ gas at 1000 K and 1 bar", "solid Ba₅Nb₄O₁₅ from the Materials Project", "solid Ba₄Ti₁₃O₃₀ from the Materials Project"]}, "unpaired_electrons": {"+2": null, "+1": 0, "-1": 0}}, "ground_state": {"method": "r²SCAN", "program": "our DFT code", "energy_above_hull_meV_per_atom": 0, "magnetic_order": "none"}, "notes_on_the_results": {"notes": ["Aligned by the mean electrostatic potential, HSE06's valence-band top lies 0.71 eV below r²SCAN's, and its conduction-band bottom 0.34 eV above r²SCAN's, whose gap is 3.04 eV with the supercell's settings. Unless it is said below, a deep level stays put while those edges move, so its depth changes by that edge's shift.", "The formation energies and levels are from single points in our DFT code with r²SCAN, at the same k-point, on the structures that VASP relaxed: the perfect cell's and the defect's at charges of +3, +2, +1, 0 and −1. The elements' energies are our DFT code's too, as the chemical potentials are. The structures, the spins, the orbitals that decide which states count and the relaxation that follows a capture are VASP's. So are r²SCAN's own gap and band edges above.", "It isn't clear whether one of its orbitals shifts with a band edge from r²SCAN to HSE06, which leaves its level (+3/+2) unsettled.", "At a charge of −1, it has 6 O at 1.84 to 2.19 Å, where Nb had 6 O at 1.87 to 2.21 Å. At a charge of +2, with one unpaired electron and 82% of the atoms' spin on two O, it has 6 O at 1.83 to 2.17 Å, where Nb had 6 O at 1.87 to 2.21 Å, and lies 0.5 Å off the site, and one O atom has moved 1.1 Å off its site. At a charge of +3, it has 6 O at 1.86 to 2.15 Å, where Nb had 6 O at 1.87 to 2.21 Å, and lies 0.5 Å off the site, and one O atom has moved 1.1 Å off its site.", "The following capture's numbers are only for information, and aren't settled, since its level may in truth be shallow. At a charge of 0 the defect can capture an electron from the conduction-band bottom, which frees 3.27 eV. The atoms then move, by 2.5 amu^½ Å in mass-weighted distance, and give 1.11 eV to phonons, so the emission peaks at 2.16 eV. Of that relaxation, 0.34 eV is the correction for the cell's size, mostly for the ions' polarisation beyond it. The motion and its forces are only those within the cell. By the forces that set off that motion, the phonons' mean energy is 61 meV, and so the Huang–Rhys factor is 18. That makes the band 0.62 eV wide at half its height in the cold, and 0.68 eV at 300 K. The two states' parabolas cross 1.0 eV up, which is the classical barrier to capture without light. Any error in HSE06's gap passes into these energies. This capture is at the level (0/−1), 0.80 eV above the valence-band top and 3.27 eV below the conduction-band bottom. That isn't among the levels above, since the state at a charge of 0 misses being stable by 0.12 eV where it comes nearest. In that state, with one unpaired electron and 54% of the atoms' spin on one O, it has 6 O at 1.83 to 2.14 Å, where Nb had 6 O at 1.87 to 2.21 Å.", "The energy at a charge of +3 turns on whether one of its orbitals shifts with a band edge from r²SCAN to HSE06, so neither that nor its levels are settled. The closed shell at a charge of +1 came out unstable beside a stable open one, from whose structure it wasn't started. So a lower form or spin of it may have been missed, and its energy and levels aren't settled. Whether a charge more positive than +2 is stable isn't known, since that turns on an energy that this method can't give.", "O₂ is taken as no richer than at 1000 K and 1 bar, and all else is at 0 K. With the Fermi level near enough to the valence-band top, or less than 1.59 eV below the conduction-band bottom, its energy is below zero, so it would form until it had pushed the Fermi level back.", "Its structure at a charge of +1 isn't described here, and may differ by bonds that are broken or made. This Ti has no valence electron left to give once the defect's charge is −1, so at +3 the further holes are on the host's atoms, some of which may have formed a new bond. Only the nearest neighbours are listed, so longer bonds may be left out. In such a compound of Nb, HSE06's gap may be too wide as well as too narrow, and the levels' depths err with it. The edges' error also passes into the formation energies of charged states, and of those with a shallow or localised carrier.", "With two or more holes, this defect may have a lower structure than the search found, since two O atoms can then bond, and not every pair was tried. So the values that this is likeliest to change aren't given, and the others are for the structures that were found.", "The remaining notes are on the crystal's structure and ground state.", "The crystal's relaxation began in space group P2_1/c with 18 atoms in the primitive cell, and ended within 0.03 Å of the higher symmetry of space group Pbam."]}, "run_times": {"this_property": ["Our DFT code, r²SCAN single point, 7 runs: from 12 s (18 atoms, 36 k-points) to 2.2 min (72 atoms, 1 k-point, spin-polarised, charged cell) on 4 vCPUs, summing to 7.0 min.", "Our DFT code, r²SCAN single point (18 atoms, 150 k-points): 9 s on 16 vCPUs (AMD EPYC).", "Our DFT code, HSE06 single point with band energies (18 atoms, 30 k-points, bands at 3 k-points): 81 s on 16 vCPUs (Intel Xeon).", "Our DFT code, r²SCAN single point with band energies (18 atoms, 84 k-points, bands at 4 k-points): 15 s on 4 vCPUs (AMD EPYC).", "Our DFT code, r²SCAN DFPT Γ-point phonons, permittivity and Born charges with their ground state (18 atoms, 36 k-points, 36-point k-mesh for the density and further k-points of its own for the field's response): 37 s on 16 vCPUs (AMD EPYC).", "Our DFT code, r²SCAN DFPT Γ-point phonons with their ground state (18 atoms, 150 k-points): 2.1 min on 16 vCPUs (Intel Xeon).", "pydefect, finite-size charge corrections, 17 runs: 2 to 4 s each on 4 vCPUs, summing to 48 s.", "Its runs, timed or not, include those on the perfect crystal, and any on an element, but not those behind its hull of competing phases."]}}